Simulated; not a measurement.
{"formula": "BaAgCu2Cl6", "space_group": "P-1", "property": "magnetic ground state among collinear orders", "method": {"name": "r²SCAN+rVV10", "program": "dft", "known_error": "On oxides and halides that come out as metals without a U in our tests, it told rightly whether a magnet has a net moment or is an antiferromagnet in 25 of 44, and gave moments to 32 of 38 that have no magnetic order. Its competing phases and elements may have used any of our builds. Put on one zero, their energies agreed within 0.13 meV per atom in nine of ten, but about one magnetic run in fifty ended in another state."}, "notes": ["The moments are spins alone, and a site's is that within a sphere whose radius is about 0.4 of its atom's shortest bond.", "A label such as Cu1 counts that element's sites, in the structure's order.", "r²SCAN binds monovalent Cu in halides too weakly against divalent Cu and the metal, by 0.3 to 0.5 eV for each Cu atom in our tests against measurement. So it makes the real CuCl, CuBr and CuI unstable, and halides with less Cu too stable.", "Without a U, r²SCAN+rVV10 can turn an insulating oxide or halide with moments into a metal.", "r²SCAN+rVV10 can give a metal moments that are too large, or that the real one lacks, and can choose the wrong order."], "caution": "Some of these results are doubtful; see the notes after them.", "structure": {"cell": {"a": 6.688, "b": 8.082, "c": 9.128, "alpha": 99.92, "beta": 94.5, "gamma": 90.97}, "sites": [["Ag", "2i", 0.1417, 0.3368, 0.3347], ["Ba", "2i", 0.2543, 0.3173, 0.8392], ["Cu", "2i", 0.2836, 0.9073, 0.5011], ["Cu", "2i", 0.333, 0.8516, 0.8886], ["Cl", "2i", 0.0803, 0.6753, 0.9398], ["Cl", "2i", 0.1028, 0.9483, 0.7151], ["Cl", "2i", 0.1051, 0.6655, 0.3976], ["Cl", "2i", 0.3849, 0.1839, 0.5098], ["Cl", "2i", 0.4141, 0.9546, 0.149], ["Cl", "2i", 0.4543, 0.3859, 0.1727]], "relaxed_in": "r²SCAN+rVV10", "starting_structure": "a calculated one from the Alexandria database"}, "values": {"magnetic_order": "ferromagnetic", "kind_of_order_is_decided_in_this_method": false, "net_moment_μB_per_formula_unit": 1.0, "magnetisation_T": 0.048, "site_moments_μB": {"Cu1": 0.28, "Cu2": 0.4, "Cl1": 0.06, "Cl4": 0.04, "Cl2": 0.05, "Cl5": 0.07}, "spin_polarisation_at_fermi_level_percent": -100, "whole_band_gap_of_the_insulating_spin_eV": 3.23, "list_of_orders_from_another_structure_or_filling": [{"order": "parallel spins", "energy_meV_per_magnetic_atom": 0}, {"order": "spins opposed in none of the Cu–Cu pairs at 4.79 Å and all at 5.28 Å", "energy_meV_per_magnetic_atom": 2.3}, {"order": "spins opposed in 2/3 of the Cu–Cu pairs at 4.79 Å and 1/3 at 5.28 Å (0.2 μB on Cu)", "energy_meV_per_magnetic_atom": 9.7}, {"order": "spins opposed in 2/3 of the Cu–Cu pairs at 4.79 Å and 2/3 at 5.28 Å", "energy_meV_per_magnetic_atom": 10.3}, {"order": "spins opposed in all of the Cu–Cu pairs at 4.79 Å and none at 5.28 Å (0.2 μB on Cu)", "energy_meV_per_magnetic_atom": 20}]}, "ground_state": {"method": "r²SCAN+rVV10", "program": "dft", "energy_above_hull_meV_per_atom": 50}, "notes_on_the_results": {"notes": ["By their coarse meshes of k-points, the list's energies can be several meV off.", "The runs in the list of orders had another structure, spin state or filling of the orbitals than the ground state, so their energies don't measure the coupling of its spins.", "The polarisation is averaged over about 0.1 eV, and is negative since it favours the minority spin.", "The crystal's relaxation began in space group R-3 with 10 atoms in the primitive cell, and didn't keep that symmetry.", "The magnetic order is undecided, since no other order was obtained on this structure. The values are for the one that reached it.", "This is the lowest state found from 23 collinear starts. The list's distances and energies, per Cu, are from rougher runs with fewer k-points, on one structure from earlier in the search, far from the final one. One opposed order ends in a cell of another shape, which differs from this one by a strain of up to 12%, and lies 305 meV per Cu above this state. That isn't a coupling of the spins. The list leaves out further states, from +12.2 up.", "Parallel spins gain 328 meV per Cu on leaving the crystal's symmetry, under which the electrons share a degenerate level's orbitals equally. That comes from filling some of those orbitals rather than others, together with the distortion, and mostly from the filling if the atoms hardly move. No other order was obtained there, so none is compared with it.", "It is a half-metal, with its gap in the majority spin."]}}